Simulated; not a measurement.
{"formula": "CrF2", "space_group": "P2_1/c", "property": "relaxed structure and ground state", "method": {"name": "AM05", "program": "VASP 6.6.1", "in_general": "The crystal is relaxed with density functional theory in VASP, a plane-wave PAW code, using AM05, a GGA functional, with spin. DFT starts from a learned potential's guess (PET-MAD or PET-OMat) where that lies near the starting structure, and from the starting structure too where the guess goes far. A few collinear magnetic orders are tried wherever a moment survives, and the relaxation keeps the starting symmetry unless such an order lowers it. All this is at 0 K, for perfectly ordered crystals, without zero-point energy, spin–orbit coupling, a Hubbard U or long-range dispersion forces. VASP gives the energies, forces and stresses, and our own optimiser moves the atoms and the cell, with the stress corrected for the finite cutoff."}, "structure": {"cell": {"a": 3.626, "b": 4.672, "c": 5.47, "beta": 119.68}, "sites": [["Cr", "2a", 0, 0, 0], ["F", "4e", 0.2325, 0.1998, 0.7893]], "relaxed_in": "AM05", "starting_structure": "a measured one from the Crystallography Open Database", "before_relaxation": {"space_group": "P2_1/c", "cell": {"a": 3.505, "b": 4.718, "c": 5.561, "beta": 122.27}, "sites": [["Cr", "2a", 0, 0, 0], ["F", "4e", 0.253, 0.203, 0.797]]}}, "values": {"volume_Å3_per_atom": 13.42, "density_g_per_cm3": 3.71, "band_gap_eV": 0.8, "least_direct_gap_eV": 0.89, "magnetic_order": "ferromagnetic", "net_spin_moment_μB_per_formula_unit": 4.0, "largest_atomic_spin_moment_μB": 3.03}, "measured": ["Measured at an unlisted temperature: a = 3.505 Å, b = 4.718 Å, c = 5.561 Å and β = 122.27° (Wyckoff, Crystal Structures, volume 1, 1963; COD 9009095). The relaxed volume is 3.5% larger. In the measured cell, the relaxed fractional coordinates put every atom within 0.07 Å of its measured place."], "notes_on_the_results": {"notes": ["Relaxed CrF₂: space group P2_1/c, 6 atoms in the primitive cell, 13.42 Å³ per atom, 3.71 g/cm³", "Neighbours: Cr has 6 F (2 at 1.96, 2 at 1.97 and 2 at 2.60 Å). F has 3 Cr (1 at 1.96, 1 at 1.97 and 1 at 2.60 Å, the nearest two 132° apart). The shortest Cr–Cr distance is 3.60 Å.", "The strongest bonds, judged by their lengths, form layers, and the shortest contact between those is Cr–F at 2.60 Å. The longer bonds between the layers would make it count as three-dimensional if all were about 0.1 Å shorter, so calling it layered says little about how firmly the layers hold.", "Elemental F couldn't be calculated in AM05, so there is no formation energy.", "Magnetism: ferromagnetic, with a net moment of 4.00 μB per formula unit (μ₀M = 1.158 T). The moments within atomic spheres, whose radii are about 0.4 of each atom's shortest bond and so grow with it, are Cr 3.03 μB.", "This is the lowest state found from ten collinear starts. On the structure relaxed from parallel spins, rougher runs with fewer k-points give the states these energies in meV per Cr, by the share of Cr–Cr pairs that are opposed: parallel, 0; half at 3.60 Å, none at 4.67 Å and all at 4.84 Å, +4.0; half at 3.60 Å, all at 4.67 Å and all at 4.84 Å, +4.1; half at 3.60 Å, all at 4.67 Å and none at 4.84 Å, +4.8; all at 3.60 Å, none at 4.67 Å and none at 4.84 Å, +8.5. With each relaxed and with the full k-points, the best other state lies 2.9 meV per Cr higher. The gap depends on that small lead: on the k-points of the final runs in AM05, the opposed order at +2.9 meV per Cr has a gap about 0.3 eV wider than this one's. The list leaves out further states, from +11.8 up.", "Band gap (AM05): 0.80 eV, indirect, from Γ to a point near k = (0.29, 0, −0.1). Both edges belong to the majority spin. The least direct gap within one spin is 0.89 eV, at a point near k = (0.19, 0, −0.06). Here k is in the reciprocal axes of the conventional cell."]}, "run_times": {"this_calculation": ["VASP, AM05 single point, 13 runs (spin-polarised): from 18 s (6 atoms, 60 k-points, light settings) to 82 s (12 atoms, 48 k-points, light settings) on 16 vCPUs, summing to 12 min.", "The learned potential PET-OMat, finite-difference Hessian to precondition DFT's relaxation, 9 runs: from 10 s (6 atoms) to 11 s (12 atoms) on 4 vCPUs (AMD EPYC), summing to 94 s.", "VASP, AM05 relaxation, 9 runs (spin-polarised): from 2.5 min (6 atoms, 240 k-points, 3 steps) to 9.7 min (12 atoms, 120 k-points, 3 steps) on 16 vCPUs (AMD EPYC), summing to 46 min.", "VASP, AM05 single point with band energies (6 atoms, 240 k-points, bands at 411 k-points, spin-polarised): 4.0 min on 16 vCPUs (AMD EPYC).", "Together these used 17 vCPU-hours."]}}